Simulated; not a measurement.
{"formula": "UCo4B4", "space_group": "P4_2/nmc", "property": "magnetic ground state among collinear orders", "method": {"name": "r²SCAN", "program": "dft", "known_error": "On compounds of Ce, Yb and the actinides in our tests, it told rightly whether a magnet has a net moment or is an antiferromagnet in 29 of 41, and gave moments to 30 of 43 that have no magnetic order."}, "notes": ["The moments are spins alone, and a site's is that within a sphere whose radius is about 0.4 of its atom's shortest bond.", "The values with spin–orbit coupling rest on a further run, with no atom moved and the spins started along c. All the others leave it out. A small change in an actinide's spin doesn't show that the coupling matters little.", "The polarisation is averaged over about 0.1 eV.", "Moments that are too large can reverse the polarisation's sign, as they do in iron.", "r²SCAN puts the magnetic metals Cr, Fe and Co too low in energy beside many of their compounds, so one that has been made can seem unstable, most of all where that element is among its competing phases.", "A partly filled 5f shell has several states in r²SCAN, and a calculation can end in one that is up to 0.1 eV per atom above the lowest, with another gap and another ranking of the magnetic orders. In our tests, r²SCAN's volumes for metals with moments on uranium ran from 4% too small to 7% too large.", "The moments on uranium are the spins alone, without the orbital moment, which opposes the spin and is usually as large or larger. The real moments on uranium, and their order, may be quite different, and in many such metals they vanish.", "In our tests r²SCAN made most magnetic metals' net moments too large, a few by over half. A weak moment can be several times too large, and even a large one may not be real.", "DFT can miss strong correlation in the 5f bands of uranium, so the real states at the Fermi level may be quite different."], "caution": "Some of these results are doubtful; see the notes after them.", "structure": {"origin_choice": 2, "cell": {"a": 5.021, "c": 6.966}, "sites": [["U", "2a", 0.75, 0.25, 0.75], ["Co", "8g", 0.25, 0.5037, 0.6157], ["B", "8g", 0.25, 0.0769, 0.9099]], "relaxed_in": "r²SCAN", "starting_structure": "a measured one from the Crystallography Open Database"}, "values": {"magnetic_order": "ferrimagnetic", "kind_of_order_is_decided_in_this_method": false, "net_moment_μB_per_formula_unit": 1.53, "magnetisation_T": 0.2, "site_moments_μB": {"U": 1.48, "Co": {"from": -0.89, "to": 0.93}}, "spin_polarisation_at_fermi_level_percent": 32, "with_spin_orbit": {"sizes_of_spin_moments_μB": {"U": 1.27, "Co": {"from": 0.72, "to": 0.93}}, "net_spin_moment_μB_per_formula_unit": 1.35}, "without_it_on_the_same_k_points": {"sizes_of_spin_moments_μB": {"U": 1.48, "Co": {"from": 0.71, "to": 0.93}}, "net_spin_moment_μB_per_formula_unit": 1.54}, "list_of_orders": [{"order": "spins opposed in none of the Co–Co pairs at 2.47 Å, none at 2.58 Å, all of the Co–U pairs at 2.82 Å and none at 2.98 Å", "energy_meV_per_magnetic_atom": -8.8}, {"order": "the ground state's order (spins opposed in none of the Co–Co pairs at 2.47 Å, none at 2.58 Å, half of the Co–U pairs at 2.82 Å and half at 2.98 Å)", "energy_meV_per_magnetic_atom": -8.5}, {"order": "spins opposed in none of the Co–Co pairs at 2.47 Å, all at 2.58 Å, none of the Co–U pairs at 2.82 Å and half at 2.98 Å", "energy_meV_per_magnetic_atom": -8.0}, {"order": "parallel spins", "energy_meV_per_magnetic_atom": 0}, {"order": "Co opposed to U (spins opposed in none of the Co–Co pairs at 2.47 Å, none at 2.58 Å, all of the Co–U pairs at 2.82 Å and all at 2.98 Å)", "energy_meV_per_magnetic_atom": 14.2}, {"order": "spins opposed in all of the Co–Co pairs at 2.47 Å, all at 2.58 Å, half of the Co–U pairs at 2.82 Å and half at 2.98 Å", "energy_meV_per_magnetic_atom": 52}]}, "ground_state": {"method": "r²SCAN", "program": "dft", "energy_above_hull_meV_per_atom": 18}, "notes_on_the_results": {"notes": ["By their coarse meshes of k-points, the list's energies can be several meV off.", "The magnetic order is undecided, since the lowest states are too close to rank with confidence. One of them has opposed spins and no net moment, and the values are for another. Spins are parallel out to 2.56 Å, and opposed in half of the Co–U pairs at 2.83 Å and in half at 2.97 Å.", "This is the lowest state found from 74 collinear starts. The list's distances and energies, per U or Co atom, are from rougher runs with fewer k-points, on the structure relaxed from parallel spins. With the two compared states relaxed and with the full k-points, this state lies 6.2 meV per U or Co atom below parallel spins. The order that is lowest in the list ends 12.3 meV per U or Co atom above this one. The list leaves out further states, from −6.6 up.", "In its magnetic order, a distortion strains the crystal by up to 0.7% and shifts atoms by up to 0.10 Å, which is averaged out in the structure that is given.", "Spin–orbit coupling takes the ground state's density of states at the Fermi level from 0.41 to 0.52 per eV per atom."]}}